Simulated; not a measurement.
{"formula": "C16H9CrMnO7", "space_group": "P-1", "property": "relaxed structure and formation energy", "method": {"name": "r²SCAN+rVV10", "program": "dft", "known_error": "On molecular and organic crystals with hydrogen in our tests, none with a Hubbard U, it put 14 formation energies 0.1 eV per atom below their measured enthalpies, and made volumes 5% too small, on average. Its competing phases and elements may have used any of our builds. Put on one zero, their energies agreed within 0.13 meV per atom in nine of ten, but about one magnetic run in fifty ended in another state."}, "notes": ["The hull is built from a list of measured and predicted phases of these elements, in the same method. Most of those were relaxed by a learned potential and then loosely by DFT, which in a few left the potential's cell as it was.", "In our tests the cohesive energies of 22 transition metals missed by 0.4 eV per atom on average, and a compound carries its elements' errors in proportion.", "The formation energy leaves out zero-point energy, which matters with so much hydrogen.", "The cohesive energy is relative to free atoms, and not to free molecules.", "An organic compound can lie far above the hull and still keep, since its bonds change only over high barriers.", "The groups are judged by their atoms' distances, and leave out bonds to metals.", "A label such as H1 counts that element's sites, in the structure's order.", "Our list of phases has no other structure of this formula, so none was compared.", "In a crystal of molecules, the gap in r²SCAN+rVV10 was typically 35 to 45% narrower than by G₀W₀ in our tests."], "values": {"formation_energy_eV_per_atom": -0.349, "energy_above_hull_meV_per_atom": 384, "cohesive_energy_eV_per_atom": 5.39, "band_gap_eV": 2.68, "gap_is_direct": true, "least_direct_gap_eV": 2.68, "density_g_per_cm3": 1.85, "volume_Å3_per_atom": 11.11, "magnetic_order": "none", "covalent_groups_of_non_metals_per_formula_unit": {"C9H9": 1, "CO": 7}, "dimensions_of_bonding": 0, "is_polar": false, "nearest_neighbours_Å": {"H–C": 1.08, "C–O": 1.14, "C–C": 1.4, "Mn–C": 1.78, "Cr–C": 1.81}, "neighbours": {"Cr": "9 C (3 at 1.81 to 1.82 and 6 at 2.21 to 2.26 Å)", "Mn": "7 C (4 at 1.78 to 1.84 and 3 at 2.13 to 2.23 Å)", "H1, H2, H3, H4, H5, H6, H7, H8 and H9": "1 C at 1.08 to 1.09 Å", "C1, C2 and C5": "1 O at 1.16 Å and 1 Cr at 1.81 to 1.82 Å (O–C–Cr 177 to 180°)", "C3, C10, C13 and C16": "1 O at 1.14 to 1.15 Å and 1 Mn at 1.78 to 1.84 Å (O–C–Mn 174 to 178°)", "C4, C6, C11, C14 and C15": "1 H at 1.08 Å, 2 C at 1.40 to 1.43 Å (C–C–C 119 to 121°) and 1 Cr at 2.21 to 2.23 Å", "C7 and C12": "1 H at 1.08 to 1.09 Å, 2 C at 1.40 to 1.47 Å (C–C–C 122 to 123°) and 1 Mn at 2.13 to 2.23 Å", "C8": "3 C (1 at 1.41, 1 at 1.43 and 1 at 1.47 Å) and 1 Cr at 2.26 Å", "C9": "2 H at 1.08 Å (116° apart), 1 C at 1.40 Å and 1 Mn at 2.22 Å (C–C–Mn 68°)", "O1, O2, O3, O4, O5, O6 and O7": "1 C at 1.14 to 1.16 Å"}, "lowest_mixture_of_other_formulas": [{"formula": "C", "share_of_atoms": 0.463}, {"formula": "Cr(OH)3", "space_group": "R-3", "share_of_atoms": 0.206, "formation_energy_eV_per_atom": -1.597, "structure_is_by_analogy": true}, {"formula": "H2O", "space_group": "R-3", "share_of_atoms": 0.176, "formation_energy_eV_per_atom": -1.067, "structure_is_from": "the Materials Project"}, {"formula": "MnO(OH)", "space_group": "P2_1/c", "share_of_atoms": 0.118, "formation_energy_eV_per_atom": -1.754, "structure_is_from": "the Materials Project"}, {"formula": "CH4", "space_group": "I-43m", "share_of_atoms": 0.037, "formation_energy_eV_per_atom": -0.258, "structure_is_from": "the Materials Project"}], "energy_above_that_mixture_meV_per_atom": 384}, "structure": {"cell": {"a": 6.89, "b": 10.854, "c": 11.102, "alpha": 112.94, "beta": 95.91, "gamma": 93.85}, "sites": [["Cr", "2i", 0.1324, 0.2591, 0.2231], ["Mn", "2i", 0.3528, 0.2311, 0.7557], ["H", "2i", 0.0431, 0.399, 0.0426], ["H", "2i", 0.0675, 0.1652, 0.8715], ["H", "2i", 0.1103, 0.5501, 0.281], ["H", "2i", 0.1586, 0.977, 0.6574], ["H", "2i", 0.3663, 0.5074, 0.4293], ["H", "2i", 0.419, 0.9532, 0.6583], ["H", "2i", 0.4879, 0.0865, 0.8949], ["H", "2i", 0.4427, 0.6889, 0.6624], ["H", "2i", 0.4901, 0.1604, 0.1012], ["C", "2i", 0.0164, 0.6845, 0.6432], ["C", "2i", 0.0796, 0.841, 0.8935], ["C", "2i", 0.1047, 0.1967, 0.6621], ["C", "2i", 0.1598, 0.3828, 0.1059], ["C", "2i", 0.1757, 0.1149, 0.2627], ["C", "2i", 0.1975, 0.4681, 0.2402], ["C", "2i", 0.2223, 0.1824, 0.9103], ["C", "2i", 0.2693, 0.2715, 0.0511], ["C", "2i", 0.3078, 0.012, 0.7067], ["C", "2i", 0.3264, 0.4058, 0.8354], ["C", "2i", 0.3442, 0.4439, 0.3249], ["C", "2i", 0.346, 0.088, 0.8433], ["C", "2i", 0.388, 0.7379, 0.1744], ["C", "2i", 0.4121, 0.2479, 0.1374], ["C", "2i", 0.4506, 0.3341, 0.2732], ["C", "2i", 0.4425, 0.2294, 0.61], ["O", "2i", 0.0433, 0.8236, 0.4031], ["O", "2i", 0.1089, 0.6481, 0.5568], ["O", "2i", 0.2023, 0.0223, 0.2875], ["O", "2i", 0.2108, 0.9057, 0.9725], ["O", "2i", 0.2221, 0.715, 0.1396], ["O", "2i", 0.3037, 0.5174, 0.8883], ["O", "2i", 0.497, 0.7666, 0.4813]], "relaxed_in": "r²SCAN+rVV10", "before_relaxation": {"source": "a measured one from the Crystallography Open Database", "space_group": "P-1", "cell": {"a": 7.057, "b": 11.07, "c": 11.171, "alpha": 112.51, "beta": 95.44, "gamma": 93.58}, "sites": [["Cr", "2i", 0.1294, 0.2586, 0.2201], ["Mn", "2i", 0.3531, 0.2325, 0.7567], ["H", "2i", 0.0613, 0.3967, 0.0487], ["H", "2i", 0.1065, 0.1894, 0.8609], ["H", "2i", 0.1237, 0.5348, 0.2694], ["H", "2i", 0.1833, 0.9728, 0.6699], ["H", "2i", 0.3597, 0.4932, 0.4091], ["H", "2i", 0.4174, 0.9668, 0.6681], ["H", "2i", 0.452, 0.0777, 0.8917], ["H", "2i", 0.4669, 0.6883, 0.676], ["H", "2i", 0.4723, 0.1714, 0.1013], ["C", "2i", 0.0236, 0.6847, 0.6477], ["C", "2i", 0.0806, 0.8392, 0.8941], ["C", "2i", 0.1079, 0.2027, 0.6645], ["C", "2i", 0.158, 0.3795, 0.1034], ["C", "2i", 0.1699, 0.1158, 0.2626], ["C", "2i", 0.1945, 0.4615, 0.2354], ["C", "2i", 0.2216, 0.1827, 0.9084], ["C", "2i", 0.2647, 0.2695, 0.0491], ["C", "2i", 0.3133, 0.0183, 0.7077], ["C", "2i", 0.3271, 0.407, 0.8338], ["C", "2i", 0.3352, 0.4369, 0.3191], ["C", "2i", 0.3439, 0.0908, 0.8424], ["C", "2i", 0.3922, 0.736, 0.1715], ["C", "2i", 0.4023, 0.2452, 0.1342], ["C", "2i", 0.4382, 0.329, 0.2682], ["C", "2i", 0.4449, 0.2298, 0.6095], ["O", "2i", 0.0364, 0.8133, 0.3967], ["O", "2i", 0.1173, 0.648, 0.5647], ["O", "2i", 0.1948, 0.0268, 0.2895], ["O", "2i", 0.2106, 0.9011, 0.9687], ["O", "2i", 0.2332, 0.7135, 0.1349], ["O", "2i", 0.3064, 0.5152, 0.8832], ["O", "2i", 0.4931, 0.7685, 0.4806]]}}, "measured": ["Measured at 150 K: a = 7.057 Å, b = 11.070 Å, c = 11.171 Å, α = 112.51°, β = 95.44° and γ = 93.58° (Hamley et al., Dalton Transactions, 2003; COD 7012010). The relaxed volume is 5.3% smaller. In the measured cell, the relaxed fractional coordinates put every atom but H within 0.12 Å of its measured place, and every H within 0.43 Å. A measured place of H is often rough, above all where it was found with X-rays, which hardly see H and put it too near the atom that it is bonded to."], "notes_on_the_results": {"notes": ["DFT reaches this structure both by itself and after a learned potential has taken the relaxation's first steps. No distortion of lower symmetry was looked for, except any that an order of spins or orbitals brings, so the crystal may be unstable against one.", "Its volume ends 5% smaller than in the measured structure from which it began. The calculation leaves out thermal and zero-point expansion.", "The strongest bonds, judged by their lengths, form separate CrMnH₉C₁₆O₇ groups, and the shortest contact between those is H–O at 2.35 Å. Between atoms other than H it is O–O at 2.92 Å.", "The formation energy is relative to antiferromagnetic bcc Cr, antiferromagnetic δ-Mn (lower in r²SCAN+rVV10 than its usual form), H₂ molecules, graphite and O₂ molecules.", "No moments survive from a start with parallel spins.", "The band gap is direct, at Γ."]}, "run_times": {"relaxation_and_ground_state": ["The learned potential PET-OMat, first guess at the structure, which DFT may not use (68 atoms): 24 s on 4 vCPUs (Intel Xeon).", "r²SCAN+rVV10 single point, 2 runs (68 atoms, 12 k-points, spin-polarised): 25 to 34 s each on 16 vCPUs (Intel Xeon).", "r²SCAN+rVV10 relaxation, 4 runs (68 atoms): from 9 s (12 k-points, 2 steps) to 63 s (12 k-points, 14 steps) on 16 vCPUs, summing to 2.0 min.", "r²SCAN+rVV10 single point with band energies, 2 runs (68 atoms, 12 k-points): 10 s (bands at 8 k-points) and 41 s (bands at 76 k-points) on 16 vCPUs (Intel Xeon).", "Together these used 63 vCPU-minutes."]}}